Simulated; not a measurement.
{"step": "AlCl3* → AlCl2* + Cl*", "covered_by": "Ti*, 26 in the cell, or 19.0 a nm²", "face": "γ-TiAl(110)", "about": "Part of a network of reactions for the thermal atomic layer deposition of TiAl on itself. The slab was cut from the crystal at rev-vdW-DF2's lattice (a = 2.808, c = 4.064 Å), and is 8.4 Å thick, with its lowest 57% of atoms held and Al outermost. Its indices are those of the usual four-atom cell, whose a is √2 times that one. In rev-vdW-DF2 it had the lowest surface energy, by only 1 to 3%, of 8 endings of 5 low-index faces that aren't polar, each in its smallest cell, at chemical potentials midway between those of the film's equilibria with its two neighbouring solids. In rev-vdW-DF2's tests of this slab with Cl, CO and an adatom, a finer k-mesh than the energies' moved an energy of adsorption by up to 0.02 eV (1.3%), a wider cell (where the site was the same) by 0.02 eV (1.4%), and more held layers by 0.09 eV (6.0%), where the percentages are of those energies' mean size. The film is taken to be this form of the crystal, though it may grow in another, or be amorphous. The clean slab has no moment in rev-vdW-DF2, but r²SCAN+rVV10 has a magnetic state that is 5 meV an atom lower, which isn't used.", "method": "Plane-wave PAW DFT in our DFT code. rev-vdW-DF2 made the structures and vibrations, from starts that learned potentials proposed, and r²SCAN+rVV10, optB88-vdW and RPBE are single points on those structures. optB88-vdW is close kin to rev-vdW-DF2, so their agreement shows little. RPBE has no dispersion, so it binds large fragments too weakly, to the slab and to each other. A star marks what is adsorbed. Energies are electronic, with no zero-point energy unless they say so. PET-MAD ran with D3 dispersion. The slab is Al48Ti36, with its lowest 48 atoms held, in a cell of 1.37 nm² by 27.5 Å, with a dipole correction. Its k-mesh is 2×2 shifted for structures and 3×3 for energies, which are extrapolated from a Gaussian smearing of 0.2 eV. Each energy had a search for lower electronic states. rev-vdW-DF2's also tested for a magnet, and the other methods have spin only where it found one. In a bond or a structure the slab's atoms are marked (s) and the layer's (l), and z is from the slab's highest atom under the layer alone. Atoms count as bonded within 1.22 times the sum of their covalent radii plus 0.1 Å, and hollows of different stacking aren't told apart. Wavenumbers are with the slab held still, so by the reduced mass the stretch of a bond to one of its atoms is too low, by up to about half where that atom is much the lighter. The layer is held still too, so the stretch of a heavy atom's bond to one of its light atoms can be several times too low. The layer serves as the surface. Its atoms stay near their places in the lowest arrangement found in which all touch the slab, and none of the slab's moves by over about 1.8 Å. Each energy is taken against that layer alone. Whatever the equation names is added to the whole layer. Whether such a layer would form, or last at a process's temperature, isn't tested here. Each reactant and product is at its lowest found, in a cell of its own with the whole layer.", "the_layer_alone_in_rev-vdW-DF2": {"copies_by_their_bonds": {"Ti to 4 Al and 1 Ti": 12, "Ti to 1 Al": 10, "Ti to 2 Al": 4}, "contacts_of_bonding_length_between_copies": {"Ti–Ti": 82}}, "search": "The learned potential PET-MAD began 36 scans and 80 guesses with the bonds half made, and refined the lowest. DFT tried 1 of its lowest paths, and a lower one may exist. Moves between sites are taken to be faster than the step.", "known_errors": ["Against 15 barriers of small molecules on Ru, Rh, Ir and NiAl, derived from measurements (three are those of functionals that match molecular beams, one of them RPBE), the mean absolute error was 0.41 eV (46% of the mean size) in rev-vdW-DF2, 0.50 (55%) in r²SCAN+rVV10, 0.35 (39%) in optB88-vdW and 0.16 (18%) in RPBE. On average rev-vdW-DF2 put the 7 from the gas 0.56 eV (77%) too low, the 5 splittings on the surface 0.29 eV (31%) too low and the 3 recombinations 0.28 eV (22%) too high. In rev-vdW-DF2, 29 differences between them of over 0.2 eV (0.87 on average) were 58% off, and 86% had the right sign. So rev-vdW-DF2 missed our pass mark (0.2 eV and 25%, with differences under 50% off and 85% right in sign). RPBE met it. Trends between faces are barely tested. No measured case had a halogen, a precursor or a large ligand, or was on Mo or a silicide.", "In all 26 whole reactions that were checked against tabulated enthalpies (of metal halides, carbonyls and RuO₄), all four methods put the way from the gaseous precursor to the film too far uphill, by a mean 1.6 to 1.9 eV a molecule (47% to 57% of the mean size). Their spread doesn't show this error, and how it's shared among the steps is unknown.", "That check is of clean faces. Among spectators only two values were checked, water's binding among O on Ru and CO's barrier to burning among O on Rh (with 0.44 of a layer, against the measured 0.5), and the mean absolute error was 0.18 eV (20% of the mean size) in rev-vdW-DF2, 0.33 (37%) in r²SCAN+rVV10, 0.18 (21%) in optB88-vdW and 0.27 (30%) in RPBE. These are too few for a pass.", "A lower arrangement may exist. A fragment that is no step's reactant has seldom had such a start.", "Of 161 random states and tops on covered faces, a search twice as long from another seed found one lower by over 0.1 eV for 29 (18%), by 1.12 eV at most, and only a higher one for 25. It found one for 1 of the 2 that had none.", "In 14 random cases with no spin in the narrower cells, VASP's r²SCAN+rVV10 gave the saddles' heights over their two ends within 0.008 eV of this program's on average (1.0% of their mean size), and 0.04 eV at worst."], "outcome": "On the lowest proposed path DFT found no saddle, and its start relaxed straight to the products. The top is no stationary point: DFT relaxed it with its reacting coordinates held where PET-MAD's path was highest, and with springs on any other bond within the adsorbate that was about to part. Its distances from the slab were held too, as a first relaxation slid away from that point or was otherwise unsound.", "top_above_the_free_molecule_eV": {"covered": {"rev-vdW-DF2": -4.84, "r²SCAN+rVV10": -5.2, "optB88-vdW": -4.83, "RPBE": -3.78, "range": "1.42 eV, 30% of their mean size (0.37 eV without RPBE)", "signs": "agree"}, "clean": {"rev-vdW-DF2": -1.78, "r²SCAN+rVV10": -1.85, "optB88-vdW": -1.76, "RPBE": -0.97}}, "in_rev-vdW-DF2": {"apart": {}, "along_the_path": {"top": {"eV_against_the_top_on_the_structures_mesh": 0.0, "parting_Al1–Cl4_Å": 2.71, "bonded": "Al to 7 Ti; Cl to 1 Ti; Cl to 2 Ti (×2)"}, "after": {"eV_against_the_top_on_the_structures_mesh": -2.58, "parting_Al1–Cl4_Å": 3.71, "bonded": "Al to 6 Ti; Cl to 3 Ti (×3)"}}, "at_the_top": {"bonds_to_the_slab_Å": {"Al1–Ti(l)": [2.65, 2.69, 2.7, 2.75, 2.85, 3.16, 3.19], "Cl2–Ti(l)": [2.4], "Cl3–Ti(l)": [2.52, 2.6], "Cl4–Ti(l)": [2.48, 2.6]}, "own_bonds_Å": {"Al1–Cl2": 2.54, "Al1–Cl3": 2.71, "Al1–Cl4": 2.71}, "bader_charge_e": "not given, as its basins were doubtful", "work_function_eV": {"the_layer_alone": 3.67, "with_it": 4.08}, "moment_of_the_cell_μB": 0.09, "wavenumbers_cm-1": "65i 47i 66 82 103 110 159 197 204 228 255 279", "structure_Å": "Al1 0.00 0.00 2.94; Cl2 0.05 -1.66 4.86; Cl3 -1.94 1.30 4.30; Cl4 2.15 1.10 4.16; Ti(l) 2.53 -0.48 2.13; Ti(l) -1.72 2.56 2.13; Ti(l) -2.67 -0.13 2.25; Ti(l) -0.28 -1.56 0.76; Ti(l) 0.79 -2.74 2.85; Ti(l) 1.84 2.44 2.10; Ti(l) 0.02 1.20 0.57"}}, "notes": ["AlCl3* has no energy on this layer, as no state was found in which both stay whole.", "Past the top further bonds part, to give Al* + 3 Cl*, so the path doesn't end at the equation's products."], "doubts": ["Some of these results are doubtful; see the notes after them."], "notes_on_the_results": {"doubts": ["The top has a moment, but r²SCAN+rVV10 would make the whole slab a magnet. So that method ran without spin, and its energy includes rev-vdW-DF2's change with spin, of -0.01 eV."]}, "run_times": ["a search for a fragment's layers with the learned potential PET-MAD (112 atoms): 2,841 s on 16 vCPUs (AMD EPYC).", "anneals by molecular dynamics, and relaxations with a learned potential, and not DFT (110 atoms): 113 s on one shared H100.", "relaxations with a learned potential, and not DFT (110 atoms): 1 s on one shared H100.", "rev-vdW-DF2 relaxation of a slab in our DFT code, 2 runs (110 atoms): 293 to 388 s each on 16 vCPUs (AMD EPYC, Intel Xeon).", "rev-vdW-DF2 single point on a slab in our DFT code, with a search for lower electronic states, 4 runs (110 to 114 atoms): 116 to 600 s each on 16 vCPUs (AMD EPYC, Intel Xeon).", "a search for a fragment's poses with the learned potential PET-MAD (114 atoms): 1,562 s on 16 vCPUs (Intel Xeon).", "a search for a step's saddles with the learned potential PET-MAD (114 atoms): 2,806 s on 16 vCPUs (Intel Xeon).", "rev-vdW-DF2 search for a saddle and its ends in our DFT code, with the learned potential PET-MAD choosing the steps (114 atoms): 4,634 s on 16 vCPUs (AMD EPYC).", "r²SCAN+rVV10 single point on a slab in our DFT code, with a search for lower electronic states, 2 runs (110 to 114 atoms): 227 to 362 s each on 16 vCPUs (AMD EPYC, Intel Xeon).", "optB88-vdW single point on a slab in our DFT code, with a search for lower electronic states (110 atoms): 69 s on 16 vCPUs (AMD EPYC).", "RPBE single point on a slab in our DFT code, with a search for lower electronic states (110 atoms): 75 s on 16 vCPUs (AMD EPYC).", "rev-vdW-DF2 relaxation of a held top in our DFT code, with the learned potential PET-MAD choosing the steps (114 atoms): 483 s on 16 vCPUs (Intel Xeon).", "rev-vdW-DF2 single point on a slab in our DFT code, with a search for lower electronic states (114 atoms): 1,301 s on 32 vCPUs (Intel Xeon).", "optB88-vdW single point on a slab in our DFT code, with a search for lower electronic states (114 atoms): 303 s on 32 vCPUs (AMD EPYC).", "RPBE single point on a slab in our DFT code, with a search for lower electronic states (114 atoms): 700 s on 32 vCPUs (AMD EPYC).", "rev-vdW-DF2 force constants of an adsorbate by finite differences in our DFT code (114 atoms): 1,537 s on 16 vCPUs (Intel Xeon)."]}